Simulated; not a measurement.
{"formula": "TaNb14Rh", "space_group": "Cmmm", "property": "Bader charges", "method": {"name": "r²SCAN, with Bader's analysis of the density", "program": "our DFT code", "known_error": "In our tests on over 100 crystals, our DFT code's and VASP's mean charges of an element differed by 0.01 e in the median, and by about 0.3 e at most, in perchlorates, where our DFT code's match a calculation with all the electrons."}, "notes": ["Sites are numbered by element in the order of the structure's list, and are given only where an element's atoms differ by 0.05 e or more.", "A Bader charge is not an oxidation state: in a salt it's usually smaller, and in an alloy it also counts how the atoms share the space.", "Our own script averages the atoms' charges, and gives any maximum of the density on a bond between two like atoms of a non-metal or metalloid to those atoms.", "Electrons between the atoms, as in an electride, count as an atom's unless the density has a maximum there.", "The values leave out spin–orbit coupling."], "values": {"mean_charges_e": {"Ta": -0.1, "Nb": 0.11, "Rh": -1.48}, "charges_of_unlike_sites_e": {"Nb1": 0.02, "Nb2": -0.01, "Nb3": 0.31, "Nb4": 0.03, "Nb5": 0.05, "Nb6": 0.17}, "mean_basin_volumes_Å3": {"Ta": 18.4, "Nb": 17.4, "Rh": 20.9}}, "structure": {"cell": {"a": 6.558, "b": 9.387, "c": 9.187}, "sites": [["Ta", "2a", 0, 0, 0], ["Nb", "2c", 0.5, 0, 0.5], ["Nb", "2d", 0, 0, 0.5], ["Nb", "4e", 0.25, 0.25, 0], ["Nb", "4f", 0.25, 0.25, 0.5], ["Nb", "8n", 0, 0.2489, 0.2474], ["Nb", "8o", 0.2509, 0, 0.2463], ["Rh", "2b", 0.5, 0, 0]], "relaxed_in": "r²SCAN", "starting_structure": "a calculated one from the Alexandria database"}, "ground_state": {"method": "r²SCAN", "program": "our DFT code", "energy_above_hull_meV_per_atom": 18, "magnetic_order": "none"}, "notes_on_the_results": {"notes": ["The remaining notes are on the crystal's structure and ground state.", "Another structure of this formula, one built by analogy with a form of Nb₁₄ReRh, in space group P4/mmm, lies 17 meV per atom below the crystal."]}, "run_times": {"this_property": ["Our DFT code, r²SCAN single point with Bader charges (16 atoms, 800 k-points): 40 s on 16 vCPUs (Intel Xeon)."]}}